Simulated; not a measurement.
{"film": "amorphous In–Ga–Zn oxide (In:Ga:Zn = 1:1:2)", "defect": "one H in an oxygen vacancy", "method": "Plane-wave PAW DFT in VASP 6.6.1, with the potentials In_d, Ga_d_GW, Zn, O and H, at 450 eV, in a periodic amorphous cell of about 72 metal atoms, made self-consistent at the one k-point (¼, ¼, ¼). Each run begins with a rough one in PBEsol, which in a charged cell gives a BRMIX warning, as it starts from neutral atoms. Every run is a single point at a structure that r²SCAN relaxed in our DFT code, in a cell that a learned potential had quenched. A defect's structure is a minimum from a search about one site. It needn't be the lowest there, nor its charge the stable one. The cell has one defect for about 100 O, and a uniform background cancels any charge. Its O are matched to the perfect film's by the least movement, which also names any vacant site, and a distance from the defect is from the nearest of that site and its H. r²SCAN and LAK are meta-GGAs, and HSE06 is a screened hybrid. A quadrupole coupling, as NMR sees it, is C_Q = eQV_zz/h, where V_zz is the largest principal value in size of the electric field gradient at the nucleus, with the atoms at rest and no spin. η is that tensor's asymmetry, from 0 to 1, and near 1 the sign of C_Q means little. Q is 2.85783 for ²H, −25.58 for ¹⁷O, 772 for ¹¹⁵In, 107 for ⁷¹Ga and 122 for ⁶⁷Zn, in mb (Pyykkö, Mol. Phys. 116, 1328, 2018), the last good to 8%. The cores are frozen, so their polarisation is left out. The atoms described are any H, any hydroxyl's O, the nearest metal to any H on metal and, where electrons are trapped, the nearby metal or pair of metals whose spheres gain most s electrons in r²SCAN. Beside an H, those must also match the metals that hold the electrons in our DFT code. If that leaves no O or no metal, the most changed one is added, which is that within 4 Å whose 1s level the defect moves most, up or down. In, Ga and Zn count as bonded to O within 2.65, 2.35 and 2.5 Å, and to H within 2.45, 2.2 and 2.25, and H to O within 1.3.", "film's_making": "The film is modelled by 8 cubic, periodic and stoichiometric cells of 162 atoms, with no surface and no hydrogen of their own. A learned potential cooled each from a melt, at 30 K/ps from 1,900 to 700 K, at no pressure. Most compositions were cooled more slowly, but those like this one then tend to crystallise. r²SCAN relaxed the cells to zero pressure, though a cube keeps a shear stress of about 1 GPa, and aged them: it put a vacancy (neutral, and +2) or a proton at each O, or a hydride beside each metal atom, relaxed, undid that and relaxed again, and kept any form that was over 0.04 eV lower with no O–O or metal–metal bond. A wider search can still find lower ones. A sputtered or ALD film isn't made so, and its structure may differ.", "known_errors": "Against PySCF's r²SCAN with all electrons in 11 small molecules, the gradients at In, Ga and Zn were on average 10 to 12% too small with the usual potentials, and 2 to 4% with semicore ones, which free the next s and p shells. With either they were about 4% too small at O, and 3% too large at H. In four cells of amorphous InGaZnO₄, semicore potentials raised In's by 10%, Ga's by 9% and Zn's by 4%. No value here is corrected for that. In five defects' cells with the usual potentials, a cutoff of 600 eV or four k-points moved an element's in r²SCAN by under 1% on average. No larger cell was tried, and no second code has repeated a film.", "lab_check": "Against seven measured couplings of Zn, Ga and O in crystalline oxides and hydroxides, r²SCAN's median miss was 20%, which misses our bar of 15%, LAK's 20% and HSE06's 18%. r²SCAN's were 20 to 26% too small at three Ga, 43% at the one Zn, and up to 17% too large at three O. With semicore potentials, which we tried afterwards, its median miss was 18%. We found none at In or H, or in a film.", "series": "Quadrupole couplings: single H atoms in oxygen vacancies in amorphous In–Ga–Zn oxide (In:Ga:Zn = 1:1:2)", "cell": {"name": "cell 4, site 136", "atoms_with_no_defect": "In18 Ga18 Zn36 O90", "side_Å": 12.73, "film's_density_g/cm³": 5.67}, "charge": "+1", "hydrogen_is": "H on metal", "metals_about_the_vacant_site_in_the_perfect_film": "InGaZn2", "atoms_within_4_Å_of_the_defect_or_described_below,_by_their_numbers_in_this_cell,_xyz_in_Å": "the vacant site: -0.04 0.06 0.59; H 161: 0.00 0.00 0.00; In 9: -0.60 1.64 -0.44; Zn 46: 1.29 -0.73 -1.06; Zn 59: -1.21 -1.79 1.56; O 118: 0.36 -1.44 2.52; Ga 35: 0.78 0.20 3.14; O 144: 2.28 -1.86 0.29; O 113: 2.71 0.53 -1.08; O 137: -2.86 -1.00 0.84; O 75: -2.54 1.33 -1.05; O 80: 0.61 -1.97 -2.29; O 105: 0.52 2.34 -1.98; O 160: -0.57 3.19 0.91; O 101: 2.45 0.67 2.52; O 106: -0.46 1.48 3.48; O 100: -1.16 -3.21 0.12; Zn 48: 1.49 -2.83 1.72; Ga 28: -3.52 0.63 0.39; Ga 24: 2.31 2.31 -1.40; In 2: 3.61 -0.26 0.85; Zn 45: 0.18 -3.66 -1.35; O 151: 2.42 3.14 0.23", "about_this_form": ["The film doesn't go back once this defect is undone, so its changes include a lasting rearrangement."], "nuclei": [{"nucleus": "²H of atom 161", "is": "an H on metal", "neighbours_(and_how_many_O_each_metal_has)": "In at 1.81 Å (3 O), Zn at 1.82 Å (3 O); nearest O at 2.92 and 2.96 Å", "C_Q_MHz": {"r²SCAN": 0.05, "LAK": 0.052, "HSE06": 0.052}, "η": {"r²SCAN": 0.5, "LAK": 0.5, "HSE06": 0.52}}, {"nucleus": "¹⁷O of atom 118", "is": "the most changed O within 4 Å", "neighbours_(and_how_many_O_each_metal_has)": "Ga at 1.80 Å (4 O), Zn at 1.87 Å (4 O), Zn at 1.96 Å (3 O)", "from_the_defect_Å": 2.47, "in_the_perfect_film": "Ga at 1.91 Å (4 O), Zn at 2.04 Å (3 O), Zn at 2.05 Å (5 O), In at 2.15 Å (4 O)", "moved_from_there_Å": 0.28, "in_the_perfect_film_in_r²SCAN": {"C_Q_MHz": 2.45, "η": 0.76}, "C_Q_MHz": {"r²SCAN": 4.93, "LAK": 4.64, "HSE06": 5.06}, "η": {"r²SCAN": 0.47, "LAK": 0.44, "HSE06": 0.51}}, {"nucleus": "¹¹⁵In of atom 9", "is": "the nearest metal to an H on metal", "neighbours": "O at 2.03, 2.05 and 2.05 Å; H at 1.81 Å; nearest metal Zn at 3.10 Å", "from_the_defect_Å": 1.81, "in_the_perfect_film": "O at 2.03, 2.03, 2.04 and 2.09 Å; nearest metal Zn at 3.16 Å", "moved_from_there_Å": 0.15, "in_the_perfect_film_in_r²SCAN": {"C_Q_MHz": 123, "η": 0.45}, "C_Q_MHz": {"r²SCAN": 121, "LAK": 116, "HSE06": 128}, "η": {"r²SCAN": 0.86, "LAK": 0.89, "HSE06": 0.85}}], "other_atoms_within_4_Å": {"columns": "the atom (and its neighbours), its distance from the defect in Å, C_Q in MHz in the perfect film in r²SCAN, the same here in r²SCAN, LAK and HSE06, and η here in r²SCAN", "rows": ["Zn 46 (3 O and 1 H, was 4 O) 1.82 -26.8 -29.7 -29.7 -31.1 0.32", "Zn 59 (4 O, was 5 O) 2.39 -9.7 -21.0 -21.3 -22.2 0.31", "Ga 35 (4 O) 2.68 19.0 24.8 24.9 26.0 0.46", "O 144 (In2Zn2) 2.96 1.84 1.37 1.35 1.41 0.61", "O 113 (InGaZn) 2.96 3.71 3.28 2.99 3.47 0.84", "O 137 (In2GaZn) 3.02 -3.66 -3.82 -3.57 -3.95 0.43", "O 75 (InGa2) 3.05 5.55 5.73 5.26 6.00 0.54", "O 80 (GaZn2) 3.08 5.24 5.07 4.66 5.27 0.51", "O 105 (InGaZn) 3.11 4.23 4.27 3.90 4.51 0.14", "O 160 (In2Zn2) 3.19 -2.49 -3.01 -2.79 -3.22 0.59", "O 101 (InGaZn2) 3.20 3.35 3.10 2.86 3.24 0.69", "O 106 (In2Ga) 3.25 -4.29 -3.93 -3.69 -4.07 0.80", "O 100 (InZn3) 3.42 -3.26 -3.18 -3.04 -3.37 0.52", "Zn 48 (3 O) 3.46 47.6 49.9 50.6 50.6 0.58", "Ga 28 (4 O) 3.53 26.9 26.2 26.2 27.0 0.29", "Ga 24 (4 O) 3.55 13.5 12.0 12.0 12.5 0.83", "In 2 (6 O) 3.68 197 229 227 241 0.72", "Zn 45 (4 O) 3.91 14.3 11.3 11.5 11.6 0.79", "O 151 (GaZn2) 3.96 4.98 4.85 4.48 5.06 0.34"]}, "run_times": ["r²SCAN ground state, with core levels and field gradients, in VASP, 2 runs (162 atoms): 433 to 636 s each on 16 vCPUs (AMD EPYC, Intel Xeon).", "LAK ground state, with core levels and field gradients, in VASP (162 atoms): 588 s on 16 vCPUs (AMD EPYC).", "HSE06 ground state, with core levels and field gradients, in VASP (162 atoms): 3,742 s on 16 vCPUs (Intel Xeon)."]}